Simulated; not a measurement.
{"formula": "CsMoH2Br8", "space_group": "P-1", "property": "electric field gradients and quadrupole couplings", "method": {"name": "r²SCAN+U+rVV10 (U = 2.7 eV on Mo)", "program": "dft", "known_error": "In our tests on 74 crystals, none a known magnet or with a U, 83 quadrupole couplings lay typically 10% from the measured ones, but small ones can be far off, and in four salts with nearly degenerate d orbitals Fe's Mössbauer splittings were mostly 1.6 to 3 times too large."}, "notes": ["The gradients are for atoms at rest. Vzz is the tensor's principal value of largest size. A coupling is the size of eQVzz/h, for the isotope's tabulated quadrupole moment Q (Stone, IAEA, INDC(NDS)-0833, 2021). A site's number counts its element's sites in the structure's order.", "The gradients are those of the magnetic state, whose order, uneven filling of the orbitals or slight distortion can give a site a gradient or an asymmetry that the structure's symmetry forbids. Where it makes a site's atoms differ, the largest is given. An NQR line leaves out the hyperfine field of that order, which would split it.", "Our tests had no ²H.", "The remaining notes are on the crystal's structure and ground state.", "r²SCAN+U+rVV10 can choose the wrong magnetic order, or give one to a crystal that really has none."], "caution": "Some of these results are doubtful; see the notes after them.", "structure": {"cell": {"a": 6.601, "b": 6.48, "c": 9.234, "alpha": 91.67, "beta": 61.31, "gamma": 81.49}, "sites": [["Cs", "1a", 0, 0, 0], ["Mo", "1b", 0, 0, 0.5], ["H", "2i", 0.5383, 0.628, 0.2861], ["Br", "2i", 0.005, 0.316, 0.6561], ["Br", "2i", 0.3083, 0.1068, 0.2364], ["Br", "2i", 0.3175, 0.7889, 0.5457], ["Br", "2i", 0.332, 0.446, 0.8912]], "relaxed_in": "r²SCAN+U+rVV10 (U = 2.7 eV on Mo)", "starting_structure": "a calculated one from the Alexandria database"}, "values": {"sites": {"Cs": {"Vzz_1e21_V_per_m2": -2.14, "asymmetry": 0.38, "isotope": "133Cs", "quadrupole_coupling_size_MHz": 0.178, "highest_NQR_line_MHz": 0.038}, "Mo": {"Vzz_1e21_V_per_m2": 9.43, "asymmetry": 0.94, "isotope": "95Mo", "quadrupole_coupling_size_MHz": 5.02, "highest_NQR_line_MHz": 1.34}, "H": {"Vzz_1e21_V_per_m2": 1.53, "asymmetry": 0.01, "isotope": "2H", "quadrupole_coupling_size_MHz": 0.106, "highest_NQR_line_MHz": 0.08}, "Br1": {"Vzz_1e21_V_per_m2": 22.5, "asymmetry": 0.23, "Vzz_axis": "towards a neighbouring Mo", "isotope": "79Br", "quadrupole_coupling_size_MHz": 168, "highest_NQR_line_MHz": 84.6}, "Br2": {"Vzz_1e21_V_per_m2": 26.1, "asymmetry": 0.4, "Vzz_axis": "towards a neighbouring Mo", "isotope": "79Br", "quadrupole_coupling_size_MHz": 195, "highest_NQR_line_MHz": 100}, "Br3": {"Vzz_1e21_V_per_m2": 25.2, "asymmetry": 0.17, "Vzz_axis": "at 81° to the line to its nearest atom, an H", "isotope": "79Br", "quadrupole_coupling_size_MHz": 188, "highest_NQR_line_MHz": 94.5}, "Br4": {"Vzz_1e21_V_per_m2": 58.1, "asymmetry": 0.06, "Vzz_axis": "towards a neighbouring H", "isotope": "79Br", "quadrupole_coupling_size_MHz": 434, "highest_NQR_line_MHz": 217}}}, "ground_state": {"method": "r²SCAN+U+rVV10", "program": "dft", "energy_above_hull_meV_per_atom": 66, "magnetic_order": "ferromagnetic", "kind_of_order_is_decided_in_this_method": false}, "notes_on_the_results": {"notes": ["By Löwdin's projections, Br2's p orbital along the axis of Vzz holds 1.61 electrons, and the two across it 1.83 each on average; Br3's p orbital along the axis of Vzz holds 1.63 electrons, and the two across it 1.82 each on average; Br4's p orbital along the axis of Vzz holds 1.34 electrons, and the two across it 1.93 each on average. These counts move charge from anions to cations, so they compare only between sites with like neighbours, and to about 0.03 electron. In our tests such counts followed large changes of a gradient, but not always those of about 10%.", "Where the asymmetry is near 1, Vzz's sign and axis say little.", "The remaining notes are on the crystal's structure and ground state.", "The crystal's relaxation moved far from the starting structure.", "The crystal's strongest bonds, judged by their lengths, formed layers before its relaxation, and now form a three-dimensional network.", "The magnetic order is undecided, since the lowest states are too close to rank with confidence.", "The gap depends on the order: in r²SCAN+U+rVV10 and on the same k-points, another state, with opposed spins and no net moment, has a gap that is 0.07 eV wider.", "The electrons with a U may settle in several states, and this is the lowest that a search found in this cell.", "The gap in r²SCAN+U+rVV10 may be too narrow, but a U on Mo or W can also open a gap in a crystal that is really a metal."]}, "run_times": {"this_property": ["r²SCAN+U+rVV10 single point with electric field gradients (12 atoms, 120 k-points, spin-polarised): 49 s on 16 vCPUs (Intel Xeon).", "r²SCAN+U+rVV10 single point (12 atoms, 120 k-points, spin-polarised): 40 s on 16 vCPUs (Intel Xeon).", "Together these used 24 vCPU-minutes."]}}